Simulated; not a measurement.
{"title": "Electromigration barriers: the Ni vacancy on Ni2Si(100)", "crystal": {"formula": "Ni2Si", "structure": "δ phase", "space group": "Pnma (62)", "r²SCAN conventional cell's edges in Å, and its angles": [4.932, 3.698, 7.009, 90.0, 90.0, 90.0]}, "face": "An ideal cut, bare and relaxed, with no search for a reconstruction or segregation. It has Ni outermost. Of this plane's 4 ideal cuts it's the lowest in r²SCAN, at the exact composition. Of the 5 densest lattice planes that were compared, this has the lowest r²SCAN surface energy, as the mean of a cut's two sides. Those cuts are all between whole layers. A face with only part of its top layer wasn't among them, and can be lower.", "method": "Plane-wave PAW DFT, in a periodic slab of 92 atoms, 8.6 Å thick, with its lowest layers held, about 15 Å of vacuum and a dipole correction, at the perfect crystal's lattice at 0 K, with no spin–orbit coupling or zero-point energy. The learned potential PET-MAD proposed the starting structures, and gives none of the values. Structures and vibrations are r²SCAN's, without spin, with 0.25 eV of Gaussian smearing and k-points about 0.22 Å⁻¹ apart. Energies are single points on an interpolated mesh that is twice as fine, extrapolated from 0.15 eV of smearing to none, each with a search for lower electronic and magnetic states at 0.31 Å⁻¹. PBEsol and RPBE take those structures, scaled to their own volumes of the crystal. The smooth cutoff's middle is 480 eV in r²SCAN and 360 eV in the others.", "lab_check": "This method missed its lab check. The main method differed from 11 measured barriers of a metal's own adatom, on faces of Al, Cu, Ir, Rh and W, by 22% on average (9 too high), and gave no value for 1 more. Our limit for passing is 20%. Vacancies, formation energies and compounds' faces are unchecked.", "our_tests": "In r²SCAN, on pure metals, larger slabs moved 47 defects' easiest barriers on average by 5% of their mean size (0.29 eV at most, and 8 by over 10%), their formation energies by 10% (0.22 eV, and 22), and 39 activation energies by 4% (0.28 eV, and 7). Denser k-points moved barriers and activation energies by under 1% on average, and δD's prefactor by up to twofold. Compounds' faces weren't tested so. A search can miss a lower form or route. ", "about": "As this defect travels it carries 1 Ni atom the other way. A migration barrier is the highest saddle of the lowest route found on which the defect advances without end, over the lowest form that has the same atoms, which needn't lie on that route. How much it carries depends on its number too, so the activation energy adds its formation energy, with atoms taken from or given to the bulk. That is an effective energy at 300 °C, with the chemical potentials that the bulk's single defects set at the exact composition. δD is its number per area in equilibrium, with its vibrations' entropy, times its diffusion coefficient and an atom's volume, on a terrace with no steps or thermal expansion. Neither δD nor the activation energy is given where it forms for under 0.15 eV in this slab, since a face with so cheap a defect wouldn't stay as it was cut. Rates are from classical harmonic transition-state theory, with the forms in equilibrium with each other, and are poor for barriers under about 0.15 eV. All methods use r²SCAN's vibrations of all the free atoms, in which any mode under 0.7 THz counts as that, but for a saddle's unstable one. Diffusion is that of a walk on the listed hops. A hop with no prefactor of its own takes that of r²SCAN's limiting one, and a form with no vibrations of its own takes the entropy of r²SCAN's lowest. The walk's count of parallel paths can be threefold off. The temperatures stand for a working chip, an accelerated test and the hottest step in making its wiring, at zero pressure. The current's force isn't calculated here. Lengths are in Å, volumes in Å³, charges in e and moments in μB. Bader charges are rough, and are left out where the program found their basins unstable.", "search": {"about": "The potential tried hops of near atoms of either element into an empty site, and of two in a chain where one alone fell back. The defect had to stay within about 5 Å across, with at most three further misplaced atoms or empty sites, and no deeper than 1.6 Å. It sought no saddle over 7 eV. r²SCAN screened the likely hops by single points, and refined the lowest routes by climbing-image elastic bands.", "on the potential": {"forms": 33, "elastic bands": 97}, "in r²SCAN": {"single points": 12, "relaxations": 4, "elastic bands": 5}}, "supercell": [[7.3951, -7.0088, 0.0], [7.3951, 7.0088, 0.0], [0.0, 0.0, 24.0]], "top layers of the clean face, in r²SCAN": {"Si": {"mean Bader charge": 0.42}, "Ni": {"mean Bader charge": -0.31}}, "forms, with energies over each method's lowest": [{"form": 1, "energy, eV": {"r²SCAN": 0.0, "PBEsol": 0.0, "RPBE": 0.0}, "in r²SCAN": {"parts": [{"part": "Ni vacancy", "site's depth under the top": 0.0, "neighbours": {"Ni": "1 at 2.31, 2 at 2.41, 1 at 2.66", "Si": "1 at 2.39, 2 at 2.43"}, "neighbours in the perfect cell": {"Si": "1 at 2.29, 2 at 2.30", "Ni": "1 at 2.42, 2 at 2.46, 1 at 2.60"}, "neighbours' mean Bader charges": {"Ni": -0.32, "Si": 0.45}}], "structure": {"elements, in order": "Si16Ni24Si16Ni35", "positions": [[10.1683, -0.8016, 6.6928], [8.3195, -4.306, 7.089], [10.1683, -2.7029, 9.1586], [0.9244, 0.8015, 9.5548], [13.8659, -0.8016, 6.6928], [4.622, 2.7028, 7.089], [6.4708, 4.3059, 9.1586], [4.622, 0.8015, 9.5548], [2.7732, -0.8016, 6.6928], [8.3195, 2.7028, 7.089], [10.1683, 4.3059, 9.1586], [8.3195, 0.8015, 9.5548], [6.4708, -0.8016, 6.6928], [4.622, -4.306, 7.089], [6.4708, -2.7029, 9.1586], [12.0171, 0.8015, 9.5548], [10.1683, -3.0844, 6.5], [0.9244, 0.4201, 7.2818], [8.3195, -2.0608, 7.9145], [2.7732, 2.0608, 8.3331], [10.1683, -0.4201, 8.9658], [8.3195, -3.9245, 9.7476], [6.4708, 3.9244, 6.5], [4.622, 0.4201, 7.2818], [12.0171, -2.0608, 7.9145], [6.4708, 2.0608, 8.3331], [13.8659, -0.4201, 8.9658], [4.622, 3.0843, 9.7476], [10.1683, 3.9244, 6.5], [8.3195, 0.4201, 7.2818], [8.3195, 4.948, 7.9145], [10.1683, 2.0608, 8.3331], [2.7732, -0.4201, 8.9658], [8.3195, 3.0843, 9.7476], [6.4708, -3.0844, 6.5], [12.0171, 0.4201, 7.2818], [4.622, -2.0608, 7.9145], [6.4708, -4.948, 8.3331], [6.4708, -0.4201, 8.9658], [4.622, -3.9245, 9.7476], [10.1829, -0.8012, 11.5944], [8.3198, -4.2615, 12.0617], [10.1913, -2.6327, 14.2366], [0.9246, 0.8121, 14.4731], [13.8762, -0.8053, 11.5967], [4.6275, 2.7486, 12.0592], [6.4666, 4.4309, 14.5304], [4.6496, 0.8052, 14.4574], [2.7631, -0.8051, 11.5965], [8.3198, 2.7413, 12.077], [2.7779, -2.5777, 14.5307], [8.32, 0.9135, 14.3349], [6.4564, -0.8017, 11.5952], [4.617, -4.2602, 12.0591], [6.4485, -2.6328, 14.2374], [11.9899, 0.8053, 14.4574], [8.3196, -1.4571, 10.3662], [2.7622, 1.4738, 10.7962], [10.1636, -3.0673, 11.4373], [0.9245, 0.4574, 12.1748], [8.3196, -2.0061, 12.9008], [2.7885, 2.0093, 13.3109], [10.1032, -0.3783, 13.8099], [8.3199, -3.9133, 14.4074], [12.0205, -1.4398, 10.3388], [6.4641, 1.4616, 10.7953], [6.4829, 3.9245, 11.3919], [4.6086, 0.4543, 12.1516], [12.0652, -2.0186, 12.7692], [6.4664, 2.0142, 13.2996], [13.8625, -0.3913, 13.8134], [4.643, 3.1103, 14.4385], [11.9686, -1.3859, 15.0747], [8.3197, 5.5723, 10.3364], [10.1751, 1.4618, 10.7954], [10.1566, 3.9246, 11.3921], [8.3196, 0.4283, 12.1034], [8.3197, 4.9915, 12.7739], [10.1732, 2.014, 13.2996], [2.7769, -0.3915, 13.8134], [8.32, 3.1672, 14.4366], [8.3197, 5.6455, 15.1238], [4.6189, -1.4397, 10.3387], [6.4819, -5.5351, 10.7961], [6.4761, -3.0675, 11.437], [12.0307, 0.4543, 12.1516], [4.5749, -2.0185, 12.7689], [6.4558, -4.9994, 13.3109], [6.5364, -0.3783, 13.8107], [4.6014, -3.8983, 14.4384], [4.6711, -1.386, 15.0747]]}}}, {"form": 2, "energy, eV": {"r²SCAN": 0.51, "PBEsol": 0.55, "RPBE": 0.43}, "in r²SCAN": {"parts": [{"part": "Ni vacancy", "site's depth under the top": 0.7}]}}, {"form": 3, "energy, eV": {"r²SCAN": 0.97, "PBEsol": 1.0, "RPBE": 0.86}, "in r²SCAN": {"parts": [{"part": "Ni vacancy", "site's depth under the top": 1.3}]}}, {"form": 4, "energy, eV": {"r²SCAN": 1.19, "PBEsol": 1.2, "RPBE": 1.02}, "in r²SCAN": {"parts": [{"part": "Ni vacancy", "site's depth under the top": 0.7}, {"part": "Ni vacancy", "site's depth under the top": 0.0}, {"part": "Ni adatom", "height over the top": 0.32, "straight beneath": "Ni, 2.3 down", "neighbours": {"Si": "1 at 2.23, 1 at 2.33, 1 at 2.51", "Ni": "1 at 2.29, 1 at 2.48, 1 at 2.68"}}], "the parts' distances from each other": [4.54, 2.41, 3.7]}}], "hops, with energies likewise": [{"hop": 1, "from form": 1, "to form": 3, "moves": ["Ni goes 2.25 Å, from Ni's site to Ni's site"], "saddle, eV": {"r²SCAN": 1.08, "PBEsol": 1.1, "RPBE": 0.94}, "r²SCAN Vineyard prefactor from form 1, THz": 28.0}, {"hop": 2, "from form": 1, "to form": 4, "moves": ["Ni goes 2.43 Å, from Ni's site to off the sites"], "saddle, eV": {"r²SCAN": 1.51, "PBEsol": 1.5, "RPBE": 1.28}}, {"hop": 3, "from form": 1, "to form": 2, "moves": ["Ni goes 2.7 Å, from Ni's site to Ni's site"], "saddle, eV": {"r²SCAN": 1.71, "PBEsol": 1.73, "RPBE": 1.45}}, {"hop": 4, "from form": 2, "to form": 4, "moves": ["Ni goes 3.71 Å, from Ni's site to off the sites"], "saddle, eV": {"r²SCAN": 2.04, "PBEsol": 2.06, "RPBE": 1.75}, "r²SCAN Vineyard prefactor from form 1, THz": 210.0}], "directions": {"along [010]": {"the hops in one period of r²SCAN's route, each in some orientation and sense": [1, 1], "limiting hop": {"r²SCAN": 1, "PBEsol": 1, "RPBE": 1}, "migration barrier, eV": {"r²SCAN": 1.08, "PBEsol": 1.1, "RPBE": 0.94, "spread": "0.16 eV, or 15% of their mean size"}, "activation energy, with its formation, eV": {"r²SCAN": 1.23, "RPBE": 1.11, "spread": "0.13 eV, or 11% of their mean size"}, "rates": {"r²SCAN unstable mode, i THz": 2.5, "r²SCAN Vineyard prefactor from form 1, in the fixed cell, THz": 28.0, "log10 of the passages over one such saddle each way, per second, over the number of defects in the lowest form": {"100 °C": {"r²SCAN": -1.1, "PBEsol": -1.5, "RPBE": 0.7, "spread": 2.2}, "300 °C": {"r²SCAN": 4.0, "PBEsol": 3.7, "RPBE": 5.1, "spread": 1.4}, "400 °C": {"r²SCAN": 5.4, "PBEsol": 5.2, "RPBE": 6.4, "spread": 1.2}}}, "log10 of the defect's own diffusion coefficient at 300 °C, in cm²/s": {"r²SCAN": -11.2, "PBEsol": -11.4, "RPBE": -10.0}, "log10 of δD, in cm³/s": {"100 °C": {"r²SCAN": -27.0, "RPBE": -25.3, "spread": 1.7}, "300 °C": {"r²SCAN": -21.2, "RPBE": -20.1, "spread": 1.1}, "400 °C": {"r²SCAN": -19.6, "RPBE": -18.6, "spread": 1.0}}, "limiting saddle, in r²SCAN": {"moving atoms": [{"element": "Ni", "off the straight line": 0.06, "neighbours": {"Si": "1 at 2.19, 1 at 2.24", "Ni": "1 at 2.32, 1 at 2.57"}, "Bader charge": -0.15}], "structure": {"elements, in order": "Si16Ni24Si16Ni35", "positions": [[10.1683, -0.8016, 6.6928], [8.3195, -4.306, 7.089], [10.1683, -2.7029, 9.1586], [0.9244, 0.8015, 9.5548], [13.8659, -0.8016, 6.6928], [4.622, 2.7028, 7.089], [6.4708, 4.3059, 9.1586], [4.622, 0.8015, 9.5548], [2.7732, -0.8016, 6.6928], [8.3195, 2.7028, 7.089], [10.1683, 4.3059, 9.1586], [8.3195, 0.8015, 9.5548], [6.4708, -0.8016, 6.6928], [4.622, -4.306, 7.089], [6.4708, -2.7029, 9.1586], [12.0171, 0.8015, 9.5548], [10.1683, -3.0844, 6.5], [0.9244, 0.4201, 7.2818], [8.3195, -2.0608, 7.9145], [2.7732, 2.0608, 8.3331], [10.1683, -0.4201, 8.9658], [8.3195, -3.9245, 9.7476], [6.4708, 3.9244, 6.5], [4.622, 0.4201, 7.2818], [12.0171, -2.0608, 7.9145], [6.4708, 2.0608, 8.3331], [13.8659, -0.4201, 8.9658], [4.622, 3.0843, 9.7476], [10.1683, 3.9244, 6.5], [8.3195, 0.4201, 7.2818], [8.3195, 4.948, 7.9145], [10.1683, 2.0608, 8.3331], [2.7732, -0.4201, 8.9658], [8.3195, 3.0843, 9.7476], [6.4708, -3.0844, 6.5], [12.0171, 0.4201, 7.2818], [4.622, -2.0608, 7.9145], [6.4708, -4.948, 8.3331], [6.4708, -0.4201, 8.9658], [4.622, -3.9245, 9.7476], [10.1617, -0.7908, 12.1106], [8.312, -4.3006, 12.0314], [10.2233, -2.7075, 14.0273], [0.9086, 0.8618, 14.4584], [13.8917, -0.8507, 11.5609], [4.627, 2.7212, 12.0258], [6.486, 4.4242, 14.4586], [4.6631, 0.8229, 14.4736], [2.7755, -0.8152, 11.6209], [8.4008, 2.6845, 12.0966], [2.7772, -2.4895, 14.6109], [8.1606, 0.9907, 14.4776], [6.4459, -0.8592, 11.5724], [4.5274, -4.3259, 12.0986], [6.4325, -2.6351, 14.3742], [12.1004, 0.8564, 14.459], [8.3891, -1.4193, 10.362], [2.7762, 1.4697, 10.8102], [10.1673, -3.0182, 11.4696], [0.9271, 0.436, 12.1766], [8.1372, -2.1146, 12.7218], [2.7826, 2.0196, 13.3014], [8.8234, -1.0848, 14.6797], [8.3189, -3.8525, 14.4348], [11.9542, -1.4272, 10.3601], [6.4516, 1.4352, 10.79], [6.5359, 3.8749, 11.3758], [4.6294, 0.435, 12.1868], [12.1738, -2.0819, 12.7387], [6.4839, 2.0616, 13.2831], [13.8716, -0.3965, 13.7916], [4.6669, 3.1124, 14.4472], [11.8191, -1.3117, 14.9281], [8.3359, 5.5722, 10.3222], [10.1614, 1.3877, 10.8643], [10.163, 3.9199, 11.364], [8.2479, 0.3991, 12.1798], [8.3488, 4.9794, 12.7505], [10.1572, 1.5157, 13.4263], [2.7797, -0.3603, 13.8317], [8.4138, 3.1764, 14.3973], [8.2998, 5.6707, 15.1024], [4.6071, -1.4359, 10.3275], [6.4952, -5.5668, 10.7897], [6.3943, -3.1432, 11.3748], [12.0833, 0.4097, 12.1549], [4.5826, -2.0461, 12.7602], [6.4524, -4.9488, 13.3124], [6.5017, -0.4166, 13.817], [4.4963, -3.9013, 14.3993], [4.6591, -1.3744, 15.1004]]}}}, "across [010]": {"the hops in one period of r²SCAN's route, each in some orientation and sense": [4, 2, 3], "limiting hop": {"r²SCAN": 4, "PBEsol": 4, "RPBE": 4}, "migration barrier, eV": {"r²SCAN": 2.04, "PBEsol": 2.06, "RPBE": 1.75, "spread": "0.31 eV, or 16% of their mean size"}, "activation energy, with its formation, eV": {"r²SCAN": 2.2, "RPBE": 1.92, "spread": "0.28 eV, or 14% of their mean size"}, "rates": {"r²SCAN unstable mode, i THz": 2.2, "r²SCAN Vineyard prefactor from form 1, in the fixed cell, THz": 210.0, "log10 of the passages over one such saddle each way, per second, over the number of defects in the lowest form": {"100 °C": {"r²SCAN": -13.2, "PBEsol": -13.5, "RPBE": -9.4, "spread": 4.1}, "300 °C": {"r²SCAN": -3.6, "PBEsol": -3.8, "RPBE": -1.1, "spread": 2.7}, "400 °C": {"r²SCAN": -1.0, "PBEsol": -1.1, "RPBE": 1.2, "spread": 2.3}}}, "log10 of the defect's own diffusion coefficient at 300 °C, in cm²/s": {"r²SCAN": -17.6, "PBEsol": -17.8, "RPBE": -15.1}, "log10 of δD, in cm³/s": {"100 °C": {"r²SCAN": -38.0, "RPBE": -34.2, "spread": 3.8}, "300 °C": {"r²SCAN": -27.6, "RPBE": -25.2, "spread": 2.4}, "400 °C": {"r²SCAN": -24.8, "RPBE": -22.7, "spread": 2.1}}, "limiting saddle, in r²SCAN": {"moving atoms": [{"element": "Ni", "off the straight line": 1.04, "neighbours": {"Si": "1 at 2.24, 1 at 2.52, 1 at 2.68", "Ni": "1 at 2.25, 1 at 2.45"}, "Bader charge": -0.07}], "structure": {"elements, in order": "Si16Ni24Si16Ni35", "positions": [[10.1683, -0.8016, 6.6928], [8.3195, -4.306, 7.089], [10.1683, -2.7029, 9.1586], [0.9244, 0.8015, 9.5548], [13.8659, -0.8016, 6.6928], [4.622, 2.7028, 7.089], [6.4708, 4.3059, 9.1586], [4.622, 0.8015, 9.5548], [2.7732, -0.8016, 6.6928], [8.3195, 2.7028, 7.089], [10.1683, 4.3059, 9.1586], [8.3195, 0.8015, 9.5548], [6.4708, -0.8016, 6.6928], [4.622, -4.306, 7.089], [6.4708, -2.7029, 9.1586], [12.0171, 0.8015, 9.5548], [10.1683, -3.0844, 6.5], [0.9244, 0.4201, 7.2818], [8.3195, -2.0608, 7.9145], [2.7732, 2.0608, 8.3331], [10.1683, -0.4201, 8.9658], [8.3195, -3.9245, 9.7476], [6.4708, 3.9244, 6.5], [4.622, 0.4201, 7.2818], [12.0171, -2.0608, 7.9145], [6.4708, 2.0608, 8.3331], [13.8659, -0.4201, 8.9658], [4.622, 3.0843, 9.7476], [10.1683, 3.9244, 6.5], [8.3195, 0.4201, 7.2818], [8.3195, 4.948, 7.9145], [10.1683, 2.0608, 8.3331], [2.7732, -0.4201, 8.9658], [8.3195, 3.0843, 9.7476], [6.4708, -3.0844, 6.5], [12.0171, 0.4201, 7.2818], [4.622, -2.0608, 7.9145], [6.4708, -4.948, 8.3331], [6.4708, -0.4201, 8.9658], [4.622, -3.9245, 9.7476], [10.1566, -0.799, 11.6017], [8.313, -4.3029, 11.9512], [10.1315, -2.5913, 14.3788], [1.0061, 0.6823, 14.4698], [13.8617, -0.8059, 11.6304], [4.5788, 2.7486, 12.0881], [6.4408, 4.4184, 14.2396], [4.512, 0.8707, 14.5117], [2.7857, -0.7912, 11.4363], [8.3237, 2.7545, 12.0691], [2.7424, -2.4981, 14.5197], [8.3147, 0.8537, 14.4775], [6.4805, -0.8161, 11.6347], [4.6566, -4.2658, 12.1057], [6.475, -2.577, 14.3509], [12.0461, 0.8874, 14.4603], [8.3134, -1.4433, 10.3755], [2.7835, 1.4926, 10.818], [10.1665, -3.0606, 11.3932], [0.9273, 0.4481, 12.1762], [8.3176, -2.2074, 12.8824], [2.5783, 2.1774, 13.4135], [10.1628, -0.3491, 13.8105], [8.3043, -1.3483, 15.0914], [12.0214, -1.4347, 10.3376], [6.4896, 1.4669, 10.7998], [6.4654, 3.9343, 11.4341], [4.6567, 0.4748, 12.1385], [11.9912, -1.9963, 12.7591], [6.4618, 2.0531, 13.3094], [13.8933, -0.3144, 13.825], [4.5778, 3.1373, 14.4184], [12.0192, -1.3427, 15.052], [8.2857, 5.5598, 10.3653], [10.1497, 1.4651, 10.8022], [10.1722, 3.9328, 11.4145], [8.3132, 0.4354, 12.1945], [8.3347, 5.01, 12.9001], [10.1763, 2.033, 13.3098], [2.8448, -0.3899, 13.5739], [8.3268, 3.1456, 14.4367], [9.8901, 6.6646, 15.7958], [4.659, -1.4488, 10.3168], [6.4594, -5.5504, 10.8286], [6.4696, -3.0792, 11.3936], [11.998, 0.4584, 12.1543], [4.646, -2.0066, 12.7349], [6.645, -4.8462, 13.4329], [6.4399, -0.3162, 13.8332], [4.6137, -3.8383, 14.4313], [4.6105, -1.3377, 15.0732]]}}}}, "for reference, copper's vacancy on (111), calculated alike": {"migration barrier, eV": {"r²SCAN": 0.74, "PBEsol": 0.75, "RPBE": 0.63}, "activation energy, with its formation, eV": {"r²SCAN": 1.61, "PBEsol": 1.68, "RPBE": 1.35}}, "run_times": ["r²SCAN relaxation of the crystal, and its stresses in each functional, in the DFT code (12 atoms): 153 s on 16 vCPUs (AMD EPYC).", "r²SCAN relaxation of the clean face in the DFT code (23 atoms): 31 s on 16 vCPUs (AMD EPYC).", "r²SCAN relaxation (92 atoms): 49 s on 16 vCPUs (AMD EPYC).", "r²SCAN single point, with a search for lower electronic states, in the DFT code, 9 runs (91 to 92 atoms): 24 to 33 s each on one H200.", "PBEsol single point, with a search for lower electronic states, in the DFT code, 9 runs (91 to 92 atoms): 13 to 24 s each on one H200.", "RPBE single point, with a search for lower electronic states, in the DFT code, 9 runs (91 to 92 atoms): 14 to 26 s each on one H200.", "r²SCAN vibrations in the DFT code, 4 runs (91 to 92 atoms): 80 to 519 s each on one H200.", "search for forms and paths on a learned potential (91 atoms): 562 s on 16 vCPUs (Intel Xeon).", "r²SCAN single points on proposed structures in the DFT code (91 atoms): 26 s on one H200.", "r²SCAN single points on proposed structures in the DFT code (91 atoms): 19 s on one H100.", "r²SCAN relaxation, 4 runs (91 atoms): 9 to 18 s each on one H200.", "r²SCAN climbing-image elastic band in the DFT code, 5 runs (91 atoms): 32 to 45 s each on one H200."]}